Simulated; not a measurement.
{"formula": "Rb4CdV5O15Cl", "space_group": "P4", "property": "band gap", "method": {"name": "HSE06, without phonons or spin–orbit coupling, but for the values that name the coupling", "program": "dft", "known_error": "In our tests on 25 oxides of early transition metals to which it gave 2 to 4 eV, HSE06 missed the measured gap, mostly an edge of absorption, by 0.4 eV on average, and was usually too wide."}, "values": {"band_gap_eV": 3.6, "gap_type": "indirect", "valence_top_at": "A", "conduction_bottom_at": "Z", "least_direct_gap_eV": 3.63, "least_direct_gap_at": "Z", "band_gap_with_spin_orbit_eV": 3.6}, "structure": {"cell": {"a": 9.14, "c": 5.579}, "sites": [["Rb", "4d", 0.164, 0.325, 0], ["Cd", "1a", 0, 0, 0.5659], ["V", "1b", 0.5, 0.5, 0.5464], ["V", "4d", 0.1426, 0.6175, 0.5212], ["O", "1b", 0.5, 0.5, 0.2626], ["O", "2c", 0, 0.5, 0.6338], ["O", "4d", 0.1135, 0.7865, 0.624], ["O", "4d", 0.1415, 0.6155, 0.2285], ["O", "4d", 0.3097, 0.5529, 0.6354], ["Cl", "1a", 0, 0, 0.1016]], "relaxed_in": "r²SCAN", "starting_structure": "a measured one from the Crystallography Open Database"}, "ground_state": {"method": "r²SCAN", "program": "dft", "energy_above_hull_meV_per_atom": 0, "band_gap_eV": 2.41, "magnetic_order": "none"}, "notes_on_the_results": {"notes": ["Spin–orbit coupling doesn't change the gap in r²SCAN on this structure, and so is taken not to change HSE06's."]}, "run_times": {"this_property": ["HSE06 single point with band energies (26 atoms, 36 k-points, bands at 6 k-points): 88 s on 16 vCPUs (AMD EPYC).", "r²SCAN+SOC single point with band energies (26 atoms, 24 k-points, with a search for the band edges over many further k-points): 1.8 min on 16 vCPUs (AMD EPYC).", "Together these used 51 vCPU-minutes.", "Of these, the runs added for a study of the band edges with spin–orbit coupling (methods run: r²SCAN+SOC) used 28 vCPU-minutes.", "A calculation may also rest on runs that weren't added for it."]}}